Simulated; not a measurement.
{"fragment": "Ni(CH2CHCH2)Cp", "formula": "NiC8H10", "covered_by": "H*, 10 in the cell, or 10.7 a nm²", "abbreviations": {"Cp": "cyclopentadienyl, C5H5"}, "face": "NiAl(110)", "about": "Part of a network of reactions for the thermal atomic layer deposition of NiAl on itself. The slab was cut from the crystal at rev-vdW-DF2's lattice (a = 2.881 Å), and is 6.2 Å thick, with its lowest 50% of atoms held and Al and Ni outermost. In rev-vdW-DF2 it had the lowest surface energy of 8 endings of 5 low-index faces that aren't polar, each in its smallest cell, at chemical potentials midway between those of the film's equilibria with its two neighbouring solids. In rev-vdW-DF2's tests of this slab with Cl, CO and an adatom, a finer k-mesh than the energies' moved an energy of adsorption by up to 0.02 eV (1.2%), a wider cell (where the site was the same) by 0.01 eV (1.1%), and more held layers by 0.04 eV (2.9%), where the percentages are of those energies' mean size.", "method": "Plane-wave PAW DFT in our DFT code. rev-vdW-DF2 made the structures and vibrations, from starts that learned potentials proposed, and r²SCAN+rVV10, optB88-vdW and RPBE are single points on those structures. optB88-vdW is close kin to rev-vdW-DF2, so their agreement shows little. RPBE has no dispersion, so it binds large fragments too weakly, to the slab and to each other. A star marks what is adsorbed. Energies are electronic, with no zero-point energy unless they say so. PET-MAD ran with D3 dispersion. The slab is Al32Ni32, with its lowest 32 atoms held, in a cell of 0.94 nm² by 27.5 Å, with a dipole correction. Its k-mesh is 2×2 shifted for structures and 3×3 for energies, which are extrapolated from a Gaussian smearing of 0.2 eV. Each energy had a search for lower electronic states. rev-vdW-DF2's also tested for a magnet, and the other methods have spin only where it found one. In a bond or a structure the slab's atoms are marked (s) and the layer's (l), and z is from the slab's highest atom under the layer alone. Atoms count as bonded within 1.22 times the sum of their covalent radii plus 0.1 Å, and hollows of different stacking aren't told apart. Wavenumbers are with the slab held still, so by the reduced mass the stretch of a bond to one of its atoms is too low, by up to about half where that atom is much the lighter. The layer is held still too, so the stretch of a heavy atom's bond to one of its light atoms can be several times too low. The layer's copies are spectators, and whatever the equation names is added to them. Every structure has that same count, which stay whole on the slab but are arranged anew, and its energy is taken against the layer alone, as its own search arranged it, which needn't be the lowest way. What is added can squeeze the spectators into the rest of a small cell, which can cost more than on a wide face at this coverage. Only a metal atom that is added, bare or in a complex, may bond to spectators, and not if one of its ligands is their like. Any other bond to one counts as another species, and so as another step. Whether such a layer would form, or last at a process's temperature, isn't tested here.", "the_layer_alone_in_rev-vdW-DF2": {"copies_by_their_bonds": {"H to 1 Al and 2 Ni": 6, "H to 1 Al and 1 Ni": 4}}, "known_errors": ["Against 9 binding energies of H, O and small molecules on Ru, Rh and Ir, derived from measurements, the mean absolute error was 0.33 eV (29% of the mean size) in rev-vdW-DF2, 0.49 (43%) in r²SCAN+rVV10, 0.33 (29%) in optB88-vdW and 0.29 (25%) in RPBE. In rev-vdW-DF2, all of them were too strong. RPBE's error is mostly that of NH₃ and two alkanes, which it binds too weakly or not at all. In rev-vdW-DF2, 7 differences between them of over 0.2 eV (0.61 on average) were 25% off, and 100% had the right sign. So rev-vdW-DF2 missed our pass mark (0.2 eV and 25%, with differences under 50% off and 85% right in sign). Trends between faces are barely tested. No measured case had a halogen, a precursor or a large ligand, or was on Mo or a compound.", "In all 26 whole reactions that were checked against tabulated enthalpies (of metal halides, carbonyls and RuO₄), all four methods put the way from the gaseous precursor to the film too far uphill, by a mean 1.6 to 1.9 eV a molecule (47% to 57% of the mean size). Their spread doesn't show this error, and how it's shared among the steps is unknown.", "That check is of clean faces. Among spectators only two values were checked, water's binding among O on Ru and CO's barrier to burning among O on Rh (with 0.44 of a layer, against the measured 0.5), and the mean absolute error was 0.18 eV (20% of the mean size) in rev-vdW-DF2, 0.33 (37%) in r²SCAN+rVV10, 0.18 (21%) in optB88-vdW and 0.27 (30%) in RPBE. These are too few for a pass.", "A lower arrangement may exist. A fragment that is no step's reactant has seldom had such a start.", "Of 161 random states and tops on covered faces, a search twice as long from another seed found one lower by over 0.1 eV for 29 (18%), by 1.12 eV at most, and only a higher one for 25. It found one for 1 of the 2 that had none.", "In 14 random cases with no spin in the narrower cells, VASP's r²SCAN+rVV10 gave the saddles' heights over their two ends within 0.008 eV of this program's on average (1.0% of their mean size), and 0.04 eV at worst."], "search": "The learned potential PET-MAD relaxed 56 starts, and then 32 changes to the lowest. The starts brought the free molecule down onto the layer or into a hole in it, or took its poses from the clean face, so a lower form may lie behind a barrier. Another learned potential relaxed the lowest again. DFT relaxed 4 of the proposed structures.", "reaction": "Ni(CH2CHCH2)Cp(g) → Ni(CH2CHCH2)(Cp)*", "its_energy_eV": {"covered": {"rev-vdW-DF2": -0.56, "r²SCAN+rVV10": -0.61, "optB88-vdW": -0.67, "RPBE": 0.23, "range": "0.90 eV, 174% of their mean size (0.11 eV without RPBE)", "signs": "differ, but only by RPBE's"}, "clean": {"rev-vdW-DF2": -0.6, "r²SCAN+rVV10": -0.67, "optB88-vdW": -0.69, "RPBE": 0.18}}, "rise_from_the_clean_face_eV": {"rev-vdW-DF2": 0.05, "r²SCAN+rVV10": 0.06, "optB88-vdW": 0.02, "RPBE": 0.06, "range": "0.04 eV, of values near zero (0.04 eV without RPBE)", "signs": "too near zero to tell"}, "in_rev-vdW-DF2": {"bonded": "no bond to the slab", "bonded_on_the_clean_face": "no bond to the slab", "bonds_to_the_slab_Å": "none, and the nearest contact is 3.19 Å", "own_bonds_Å": {"Ni1–C2": 1.99, "Ni1–C5": 1.93, "C2–C5": 1.42, "Ni1–C7": 1.99, "C5–C7": 1.42, "Ni1–C10": 2.18, "Ni1–C12": 2.08, "C10–C12": 1.44, "Ni1–C14": 2.09, "C12–C14": 1.43, "Ni1–C16": 2.07, "C14–C16": 1.42, "Ni1–C18": 2.12, "C10–C18": 1.42, "C16–C18": 1.45}, "bader_charge_e": 0.04, "bader_charges_e": {"Ni1": 0.56, "C2": -0.12, "C5": -0.08, "C7": -0.12, "C10": -0.13, "C12": -0.12, "C14": -0.11, "C16": -0.11, "C18": -0.11}, "work_function_eV": {"the_layer_alone": 4.58, "with_it": 3.87}, "wavenumbers_cm-1": "18 28 41 45 52 53 59 139 153 267 310 333 371 416 461 559 569 581 709 744 765 784 818 821 824 873 879 893 900 902 922 974 1000 1005 1035 1037 1104 1173 1206 1237 1323 1335 1372 1389 1418 1455 1466 3019 3021 3053 3106 3108 3120 3127 3136 3143 3151", "to_the_nearest_spectators_Å": ["H11–H(l) 2.57", "H11–H(l) 2.76", "C14–H(l) 2.78"], "structure_Å": "Ni1 0.00 0.00 5.05; C2 0.26 1.19 6.63; H3 1.23 0.93 7.05; H4 0.07 2.26 6.51; C5 -0.84 0.30 6.76; H6 -1.87 0.65 6.73; C7 -0.52 -1.08 6.64; H8 -1.33 -1.81 6.54; H9 0.41 -1.47 7.06; C10 -0.70 0.65 3.10; H11 -1.54 1.33 2.94; C12 0.66 1.04 3.37; H13 1.03 2.06 3.38; C14 1.45 -0.15 3.55; H15 2.52 -0.19 3.71; C16 0.56 -1.25 3.50; H17 0.82 -2.30 3.62; C18 -0.77 -0.76 3.22; H19 -1.67 -1.37 3.13; H(l) -2.74 2.23 0.85; H(l) -0.47 3.12 1.14; H(l) 1.30 -0.41 0.79"}, "run_times": ["a search for a fragment's layers with the learned potential PET-MAD (86 atoms): 990 s on 16 vCPUs (AMD EPYC).", "anneals by molecular dynamics, and relaxations with a learned potential, and not DFT (74 atoms): 138 s on one shared H100.", "relaxations with a learned potential, and not DFT, 2 runs (74 to 93 atoms): 1 to 2 s each on one shared H100.", "rev-vdW-DF2 relaxation of a slab in our DFT code, 8 runs (74 to 93 atoms): 25 to 1,312 s each on 16 vCPUs (AMD EPYC, Intel Xeon).", "rev-vdW-DF2 single point on a slab in our DFT code, with a search for lower electronic states, 4 runs (74 to 93 atoms): 30 to 788 s each on 16 vCPUs (AMD EPYC, Intel Xeon).", "a search for a fragment's poses with the learned potential PET-MAD (83 atoms): 592 s on 16 vCPUs (AMD EPYC).", "a search for a fragment's poses among spectators with the learned potential PET-MAD (93 atoms): 478 s on 16 vCPUs (Intel Xeon).", "r²SCAN+rVV10 single point on a slab in our DFT code, with a search for lower electronic states, 2 runs (74 to 93 atoms): 134 to 165 s each on 16 vCPUs (Intel Xeon).", "optB88-vdW single point on a slab in our DFT code, with a search for lower electronic states, 2 runs (74 to 93 atoms): 30 to 47 s each on 16 vCPUs (AMD EPYC).", "RPBE single point on a slab in our DFT code, with a search for lower electronic states, 2 runs (74 to 93 atoms): 28 to 68 s each on 16 vCPUs (AMD EPYC, Intel Xeon).", "rev-vdW-DF2 force constants of an adsorbate by finite differences in our DFT code, 4 runs (93 atoms): 306 to 608 s each on 16 vCPUs (AMD EPYC, Intel Xeon)."]}